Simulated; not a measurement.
{"formula": "CuSe2Cl", "space_group": "P2_1/c", "property": "Seebeck coefficient against doping and temperature", "of": {"carriers": "holes"}, "method": {"name": "Boltzmann equation at a constant relaxation time, on HSE06's bands with spin–orbit coupling, as our own script fitted them to its levels and r²SCAN's", "program": "The DFT code and BoltzTraP2 26.3.1", "known_error": "In our tests on 16 doped crystals with gaps under 1 eV in r²SCAN, it missed 66 measured coefficients by 20 μV/K in the median, and nine in ten by under 70."}, "notes": ["BoltzTraP2 interpolated the bands from 241 k-points that symmetry leaves distinct, and misses further points near the edges by about 5 meV.", "Each mass is that of one parabolic band with as many holes and the same conductivity or Seebeck coefficient.", "The values without an axis are for grains of all orientations side by side. In so low a symmetry the axes are the conductivity's principal ones, which are found anew at each doping and temperature.", "While one sign of carrier conducts, the coefficient depends on how the relaxation time changes with energy, and not on its length. The second set of values has scattering in proportion to the density of states, which in doped crystals missed measurements by more, nearly always falling short, and sometimes had the wrong sign.", "Doping only moves the Fermi level in the static crystal's bands, which is crude at 10²¹ per cm³. Phonon drag and polarons are left out, and whether the crystal can be so doped or so heated isn't calculated.", "The remaining notes are on the crystal's structure and ground state.", "r²SCAN+rVV10 puts Cu's and Ag's filled d levels too high, so such a compound's gap is typically 0.6 to 1.1 eV too narrow, and can close."], "caution": "Some of these results are doubtful; see the notes after them.", "structure": {"cell": {"a": 7.678, "b": 4.799, "c": 11.316, "beta": 116.76}, "sites": [["Cu", "4e", 0.1773, 0.1661, 0.2478], ["Se", "4e", 0.2948, -0.0004, 0.6494], ["Se", "4e", 0.4231, 0.6716, 0.846], ["Cl", "4e", 0.0943, 0.0828, 0.8872]], "relaxed_in": "r²SCAN+rVV10", "starting_structure": "a calculated one from the Materials Project"}, "values": {"net_doping_per_cm3": [1e+18, 1e+19, 1e+20, 1e+21], "seebeck_coefficient_microvolt_per_K": {"300 K": [688, 491, 298, 130], "600 K": [776, 577, 380, 187], "900 K": [809, 617, 418, 222]}, "seebeck_coefficient_with_scattering_by_density_of_states_microvolt_per_K": {"300 K": [596, 398, 206, 56], "600 K": [709, 511, 314, 134], "900 K": [727, 571, 374, 185]}, "seebeck_coefficient_by_axis_microvolt_per_K": {"best conducting": {"300 K": [682, 484, 293, 131], "600 K": [773, 574, 377, 184], "900 K": [808, 611, 413, 216]}, "second": {"300 K": [685, 487, 293, 121], "600 K": [771, 573, 375, 183], "900 K": [807, 616, 418, 223]}, "third": {"300 K": [736, 538, 341, 152], "600 K": [799, 601, 403, 205], "900 K": [820, 636, 438, 240]}}, "conductivity_over_relaxation_time_1e18_per_ohm_m_s": {"300 K": [0.015, 0.15, 1.5, 12], "600 K": [0.01, 0.1, 0.99, 8.8], "900 K": [0.0075, 0.075, 0.74, 6.8]}, "conductivity_over_relaxation_time_by_axis_1e18_per_ohm_m_s": {"best conducting": {"300 K": [0.024, 0.24, 2.3, 19], "600 K": [0.015, 0.15, 1.5, 13], "900 K": [0.011, 0.11, 1.1, 10]}, "second": {"300 K": [0.017, 0.17, 1.7, 13], "600 K": [0.011, 0.11, 1.1, 9.2], "900 K": [0.0079, 0.079, 0.78, 7.2]}, "third": {"300 K": [0.0046, 0.046, 0.47, 4.8], "600 K": [0.0039, 0.039, 0.39, 3.7], "900 K": [0.0033, 0.032, 0.32, 3.1]}}, "undoped_seebeck_coefficient_microvolt_per_K": {"900 K": -370}, "undoped_seebeck_coefficient_with_scattering_by_density_of_states_microvolt_per_K": {"900 K": -790}, "undoped_seebeck_coefficient_by_axis_microvolt_per_K": {"best conducting": {"900 K": -516}, "second": {"900 K": -582}, "third": {"900 K": 273}}, "undoped_conductivity_over_relaxation_time_1e18_per_ohm_m_s": {"900 K": 0.00086}, "undoped_conductivity_over_relaxation_time_by_axis_1e18_per_ohm_m_s": {"best conducting": {"900 K": 0.0012}, "second": {"900 K": 0.00085}, "third": {"900 K": 0.00055}}, "undoped_carriers_of_each_sign_per_cm3": {"900 K": 3.3e+16}, "fermi_level_below_the_valence_band_top_eV": {"300 K": [-0.14, -0.08, -0.02, 0.06], "600 K": [-0.35, -0.23, -0.11, 0.02], "900 K": [-0.58, -0.41, -0.23, -0.04]}, "conductivity_mass_in_electron_masses": {"300 K": [1.8, 1.8, 1.9, 2.3], "600 K": [2.8, 2.8, 2.9, 3.2], "900 K": [3.8, 3.8, 3.8, 4.1]}, "seebeck_mass_in_electron_masses": {"300 K": [4.5, 4.5, 4.6, 5.0], "600 K": [4.4, 4.4, 4.4, 4.3], "900 K": [4.0, 4.0, 4.0, 3.9]}, "highest_power_factor_over_relaxation_time_1e10_W_per_m_K2_s": {"300 K": 21, "600 K": 31, "900 K": 34}, "doping_at_that_power_factor_per_cm3": {"300 K": 7e+20, "600 K": 1e+21, "900 K": 1e+21}, "seebeck_coefficient_at_that_power_factor_microvolt_per_K": {"300 K": 156, "600 K": 187, "900 K": 222}, "gap_of_these_bands_eV": 1.52}, "ground_state": {"method": "r²SCAN+rVV10", "program": "dft", "energy_above_hull_meV_per_atom": 0, "magnetic_order": "none"}, "notes_on_the_results": {"notes": ["The bands are r²SCAN's, corrected by a fit to HSE06's own levels at 48 k-points. Near the edges the fit misses a point that is left out of it by about 8 meV, on average.", "The bands have a gap of 1.52 eV, against a gap of 0.70 eV in r²SCAN with spin–orbit coupling.", "Within 0.3 eV of their top, the valence bands have maxima at the zone-boundary point k = (0.5, 0, 0) (one valley), at a point near k = (0.02, 0.36, 0.2) (4 valleys, 0.03 eV lower), at the zone-boundary point k = (0, 0.5, 0) (one valley, 0.07 eV lower), at a point near k = (0, 0.29, 0.5) (2 valleys, 0.09 eV lower) and further off at other points. Here k is in the reciprocal axes of the conventional cell. Near the valence band's top the fit misses one of HSE06's own levels by 29 meV, so a valley there may be only the fit's, and the holes' masses and coefficients may be well off. Valleys with a barrier of under 15 meV between them count as one.", "At 900 K and light doping, the undoped crystal's own electrons and holes shrink the second set's values, which then hang on the gap.", "The undoped values hang on the gap, and the coefficient above all on the assumption that electrons and holes have the same relaxation time. At 900 K they hold only for a perfect crystal, since a real one's defects can outnumber so few carriers. At 900 K the coefficient can be tens of μV/K off, since the sums count no state over 18 kT from the Fermi level. At 300 and 600 K the gap is too wide for the sums to give them.", "The highest power factor is sought among the dopings of 10¹⁷ to 10²¹ per cm³ that give the coefficient the carriers' own sign, and leave the Fermi level within 0.5 eV of the gap. At 600 and 900 K it is still rising at one of those limits."]}, "run_times": {"this_property": ["r²SCAN single point (16 atoms, 24 k-points): 21 s on 4 vCPUs (AMD EPYC).", "r²SCAN single point (16 atoms, 96 k-points): 13 s on 16 vCPUs (AMD EPYC).", "r²SCAN single point with band energies, 3 runs (16 atoms, 72 k-points): from 10 s (bands at 21 k-points) to 20 s (bands at 120 k-points) on 16 vCPUs (AMD EPYC), summing to 41 s.", "r²SCAN+SOC single point with band energies, 6 runs (16 atoms, 48 k-points): from 28 s (bands at 6 k-points) to 71 s (bands at 66 k-points) on 16 vCPUs, summing to 4.5 min.", "Gaussian-process model of a hybrid's correction to the bands, 4 runs: 1 to 2 s each on 4 vCPUs (Intel Xeon), summing to 7 s.", "HSE06+SOC single point with band energies, 7 runs (16 atoms, 12 k-points, bands at 6 k-points, light settings): 98 s to 3.1 min each on 32 vCPUs (Intel Xeon), summing to 15 min.", "BoltzTraP2, band interpolation and Boltzmann transport (16 atoms, 16 bands, 241 irreducible k-points): 4 s on 4 vCPUs (Intel Xeon).", "BoltzTraP2, band interpolation and search for valleys (16 atoms, 16 bands, 241 irreducible k-points): 2 s on 4 vCPUs (Intel Xeon).", "Together these used 9.5 vCPU-hours."]}}